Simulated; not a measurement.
{"series": "The antiphase boundary on (1 1 0), with a shift of 1/2[1 -1 1] in B2 IrAl, by biaxial strain", "what_changes": "the biaxial strain", "about": "These values are gathered from the members' own records, and the series may have further members that aren't given here. A pair of members is compared in the methods that have both. The methods disagree on it if two put it in opposite orders, each by more than any stated margin, and it's otherwise too close to tell if one is within that margin. Signs are counted likewise. A percentage is null where the mean size is within the margin. Agreement between methods doesn't show that they're right.", "quantities": [{"quantity": "the fault's energy, in mJ/m²", "methods_and_checks": [{"for": ["−2% of biaxial strain", "+2% of biaxial strain"], "about": "r²SCAN relaxed a member in the DFT code, with plane waves and PAW, and any other functional is a single point on that structure, scaled to its own volume but for HSE06 and TASK. The strain lies in the fault's plane, and the crystal is free along the normal. This method missed its check against measurements. On 15 faults in eight ordered metals the median error was 41% (57 mJ/m²), 13 were too high, seven of them twofold or more, and only 52 of 75 pairs were in the right order. The effect of strain or of carriers hasn't been checked against measurements."}, {"for": ["none"], "about": "r²SCAN relaxed a member in the DFT code, with plane waves and PAW, and any other functional is a single point on that structure, scaled to its own volume but for HSE06 and TASK. This method missed its check against measurements. On 15 faults in eight ordered metals the median error was 41% (57 mJ/m²), 13 were too high, seven of them twofold or more, and only 52 of 75 pairs were in the right order."}], "members": [{"member": "−2% of biaxial strain", "r2SCAN": 516.0, "PBEsol": 467.0, "RPBE": 388.0, "LDA": 455.0}, {"member": "none", "r2SCAN": 576.0, "PBEsol": 525.0, "RPBE": 437.0, "LDA": 518.0}, {"member": "+2% of biaxial strain", "r2SCAN": 632.0, "PBEsol": 589.0, "RPBE": 499.0, "LDA": 587.0}], "agreement": {"margin": 2.0, "all methods": {"on_each_member's_sign": {"agree": 3, "disagree": 0}, "on_each_pair's_order": {"agree": 3, "disagree": 0}}, "PBEsol against r2SCAN": {"on_each_member's_sign": {"agree": 3, "disagree": 0}, "on_each_pair's_order": {"agree": 3, "disagree": 0}, "mean_difference": -47.7, "mean_absolute_difference_as_percent_of_the_mean_size": 8.3, "mean_absolute_difference_in_changes_between_members_as_percent_of_their_mean_size": 6.9}, "RPBE against r2SCAN": {"on_each_member's_sign": {"agree": 3, "disagree": 0}, "on_each_pair's_order": {"agree": 3, "disagree": 0}, "mean_difference": -133.0, "mean_absolute_difference_as_percent_of_the_mean_size": 23.2, "mean_absolute_difference_in_changes_between_members_as_percent_of_their_mean_size": 9.5}, "LDA against r2SCAN": {"on_each_member's_sign": {"agree": 3, "disagree": 0}, "on_each_pair's_order": {"agree": 3, "disagree": 0}, "mean_difference": -54.7, "mean_absolute_difference_as_percent_of_the_mean_size": 9.5, "mean_absolute_difference_in_changes_between_members_as_percent_of_their_mean_size": 13.8}}}]}